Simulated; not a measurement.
{"formula": "Cu6Zn3As4S12", "space_group": "R3", "property": "point defect", "of": {"defect": "S vacancy", "site": ["S", "9b", 0.1921, 0.1317, 0.7541]}, "method": {"name": "DD-RSH-CAM supercell at one k-point, with the atoms held where r²SCAN left them after a search in PBEsol, and corrected for its size", "program": "VASP 6.6.1, with our DFT code for the band gap and the permittivities, and pydefect 0.10.1 for the correction", "known_error": "Seven anion vacancies' levels were 0.2 eV from measured ones on average."}, "notes": ["The remaining notes are on the crystal's structure and ground state.", "r²SCAN puts Cu's and Ag's filled d levels too high, so such a compound's gap is typically 0.6 to 1.1 eV too narrow, and can close."], "caution": "Some of these results are doubtful; see the notes after them.", "values": {"host_band_gap_eV": 1.95, "stable_charges": null, "transition_levels": [{"charges": "+2/+1", "above_valence_band_eV": null, "below_conduction_band_eV": null}, {"charges": "+1/0", "above_valence_band_eV": 0.71, "below_conduction_band_eV": 1.24}]}, "structure": {"cell": {"a": 13.43, "c": 9.141}, "sites": [["Cu", "9b", 0.037, 0.592, 0], ["Cu", "9b", 0.0526, 0.1674, 0.6776], ["Zn", "9b", 0.1067, 0.3584, 0.9963], ["As", "3a", 0, 0, 0.3121], ["As", "9b", 0.1629, 0.1168, 0.9969], ["S", "9b", 0.0311, 0.5977, 0.7501], ["S", "9b", 0.0453, 0.1694, 0.4274], ["S", "9b", 0.1052, 0.3551, 0.7393], ["S", "9b", 0.1921, 0.1317, 0.7541]], "relaxed_in": "r²SCAN", "starting_structure": "a calculated one from the Materials Cloud three-dimensional crystals database, as copied in the data set Massive Atomic Diversity"}, "ground_state": {"method": "r²SCAN", "program": "our DFT code", "energy_above_hull_meV_per_atom": 32, "magnetic_order": "none"}, "notes_on_the_results": {"notes": ["Charges from +2 to 0 were calculated, in a supercell of 50 atoms whose images lie 9.9 Å apart. There, at one mean-value k-point, away from Γ, VASP relaxed nine defect structures with PBEsol, and then, with r²SCAN, the best at each charge that the defect held. A relaxation stops, often at its first step in the second functional, once it is predicted to gain under 4 meV more in the first or 8 meV in the second, and that gain is counted. One that runs out of steps may have up to 50 meV left. The size correction (after Kumagai and Oba) uses a static permittivity of 12.1 to 12.3 by axis. Of three sites it is on the one that is lowest at a charge of +2, by 0.18 and 0.41 eV in PBEsol. Its other charges were started only there, and on another site its levels may differ. Of the four sites that S has, only three were calculated.", "VASP then ran DD-RSH-CAM on three of the defect's structures and on the perfect cell, with the atoms held. Those are the states that were stable in r²SCAN or might become so, and the hybrid hasn't tested any other charge. The valence-band top is the perfect cell's highest level, moved by r²SCAN's step from its k-point to the true top, and the gap of 2.0 eV is DD-RSH-CAM's by our DFT code. DD-RSH-CAM's share of exact exchange falls from 100% at short range to 10% at long range, which is the inverse of the crystal's electronic permittivity, and is half way between at 0.4 Å. In our tests DD-RSH-CAM gives Cu₂O its measured gap, but makes those of CuCl, CuBr and CuI 0.5 to 0.8 eV too wide.", "A carrier is widely spread in the hybrid. In so small a cell its exchange with itself and the size correction then make its level too deep, so that isn't settled.", "As the Fermi level rises through the gap, the defect's charge seems to go from +2 to +1, then 0. (+2/+1) isn't settled, and came out 0.01 eV above the valence-band top and 1.94 eV below the conduction-band bottom. (+1/0) lies 0.71 eV above the valence-band top and 1.24 eV below the conduction-band bottom. No negative state was found to be stable in the gap.", "Counting from the valence-band top, the study from r²SCAN's energies, in HSE06's gap of 1.6 eV, has no level in the gap.", "At a charge of +2, its nearest As (at first 2.25 Å away) moves about 0.05 Å inwards, and its 3 nearest Cu (at first 2.27 Å away) move about 0.55 Å outwards. At a charge of +1, with one unpaired electron and 52% of the atoms' spin on one As, its nearest As (at first 2.25 Å away) moves about 0.2 Å outwards, and its 3 nearest Cu (at first 2.27 Å away) move about 0.55 Å outwards. At a charge of 0, its nearest As (at first 2.25 Å away) moves about 0.4 Å outwards, and its 3 nearest Cu (at first 2.27 Å away) move by 0.4 to 0.6 Å outwards.", "At a charge of +2, DD-RSH-CAM leaves a force of 0.9 eV/Å, net of any in the perfect cell, on an atom, so that state might gain up to some tenths of an eV by relaxing. At a charge of +2 a carrier has a wide orbital, which in so small a cell gains up to 0.20 eV too much by exchange with itself, so it may be bound that much less.", "No run was made at a negative charge, since the search stops where PBEsol shows no level of the defect's own for more electrons, so such a state isn't ruled out. That near the valence-band top, and at so high a charge, (+2/+1) may not lie in the gap at all, given the error of the correction for the cell's size.", "The study in r²SCAN has these doubts, which the hybrid hasn't tested. A separate search, for the crystal's doping limits, found this defect lower, with a formation energy at the valence-band top of 4.33 eV at a charge of −2, though perhaps on another site. So a stable charge or a level may be missing or wrong here."]}, "run_times": {"this_property": ["Our DFT code, r²SCAN DFPT permittivity and Born charges with their ground state (25 atoms, 4×4×4 k-mesh, further k-points of its own for the field's response): 2.6 min on 16 vCPUs (AMD EPYC).", "Our DFT code, RPA@r²SCAN dielectric matrix at one q-point with its ground state (25 atoms, 1 k-point, 1,985 empty bands, 150 eV screening cutoff): 65 s on 16 vCPUs (AMD EPYC).", "Our DFT code, DD-RSH-CAM single point (25 atoms, 28 k-points): 5.3 min on 16 vCPUs (AMD EPYC).", "Our DFT code, DD-RSH-CAM's screened stand-in single point with band energies (25 atoms, 28 k-points, bands at 2 k-points): 5.9 min on 16 vCPUs (AMD EPYC).", "Our DFT code, r²SCAN single point (25 atoms, 3×3×3 k-mesh): 21 s on 4 vCPUs (AMD EPYC).", "Our DFT code, HSE06 single point with band energies (25 atoms, 28 k-points, bands at 2 k-points): 4.5 min on 16 vCPUs (AMD EPYC).", "Our DFT code, r²SCAN single point with band energies (25 atoms, 54 k-points, bands at 4 k-points): 17 s on 16 vCPUs (AMD EPYC).", "Our DFT code, r²SCAN DFPT Γ-point phonons, permittivity and Born charges with their ground state (25 atoms, 4×4×4 k-mesh, further k-points of its own for the field's response): 6.5 min on 16 vCPUs (AMD EPYC).", "pydefect, finite-size charge corrections, 10 runs: 2 to 3 s each on 4 vCPUs, summing to 22 s.", "Its runs, timed or not, include those on the perfect crystal, and the semilocal search for the defect's structures."]}}